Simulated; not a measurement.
{"series": "Films of Ag3In (space group Pm-3m) with diffuse faces", "what_changes": "the face and the current's direction", "about": "These values are gathered from the members' own records, and the series may have further members that aren't given here. A pair of members is compared in the methods that have both. The methods disagree on it if two put it in opposite orders, each by more than any stated margin, and it's otherwise too close to tell if one is within that margin. Signs are counted likewise. A percentage is null where the mean size is within the margin. Agreement between methods doesn't show that they're right.", "quantities": [{"quantity": "the resistivity at 10 nm and 295 K, in µΩ cm", "methods_and_checks": ["Plane-wave PAW DFT, on perfect crystals, each at its functional's own 0 K lattice. Each film or square line is a flawless single crystal at 295 K, with the bulk's bands, and with walls that are assumed to scatter every electron diffusely. Grain boundaries, liners, surface states and confinement are left out, so the narrowest widths only show that model's limit. It's solved in the relaxation-time approximation, in which each state takes the transport time of the nearest patch of the Fermi surface in the bulk's full Boltzmann solution for scattering by phonons. A mean is over 192 evenly spread orientations, as for long grains in series. This model passed its lab check on elemental metals' films. With diffuse faces the main method differed from 16 measured rises in resistivity of thin single-crystal films, of 6 elemental metals and nearly all from one laboratory, by 39% on average (12 too low), where our limit for passing is 50%, and gave about half of the one magnet's. It differed from 12 less certain values by a factor of 1.5 on average. An earlier study of this model missed a stricter limit on more films. Lines are unchecked. No compound has a firm check. The indices count a conventional cell whose a, b and c are 4.19, 4.19 and 4.19 Å."], "members": [{"member": "(001), with the current along [100]", "r²SCAN": 9.12, "PBEsol": 8.42, "RPBE": 10.5, "r²SCAN with spin–orbit coupling": 9.26}, {"member": "(001), with the current at right angles to [100]", "r²SCAN": 9.12, "PBEsol": 8.42, "RPBE": 10.5, "r²SCAN with spin–orbit coupling": 9.26}, {"member": "(110), with the current along [001]", "r²SCAN": 10.4, "PBEsol": 9.85, "RPBE": 11.6, "r²SCAN with spin–orbit coupling": 10.6}, {"member": "(110), with the current at right angles to [001]", "r²SCAN": 11.3, "PBEsol": 10.5, "RPBE": 12.9, "r²SCAN with spin–orbit coupling": 11.5}, {"member": "(111), with the current along [10-1]", "r²SCAN": 10.2, "PBEsol": 9.4, "RPBE": 11.8, "r²SCAN with spin–orbit coupling": 10.4}, {"member": "(111), with the current at right angles to [10-1]", "r²SCAN": 10.2, "PBEsol": 9.4, "RPBE": 11.8, "r²SCAN with spin–orbit coupling": 10.4}], "agreement": {"margin": 0.1, "all methods": {"on_each_member's_sign": {"agree": 6, "disagree": 0}, "on_each_pair's_order": {"agree": 11, "disagree": 2, "too_close_to_tell": 2}}, "PBEsol against r²SCAN": {"on_each_member's_sign": {"agree": 6, "disagree": 0}, "on_each_pair's_order": {"agree": 13, "disagree": 0, "too_close_to_tell": 2}, "mean_difference": -0.725, "mean_absolute_difference_as_percent_of_the_mean_size": 7.2, "mean_absolute_difference_in_changes_between_members_as_percent_of_their_mean_size": 11.2}, "RPBE against r²SCAN": {"on_each_member's_sign": {"agree": 6, "disagree": 0}, "on_each_pair's_order": {"agree": 11, "disagree": 2, "too_close_to_tell": 2}, "mean_difference": 1.46, "mean_absolute_difference_as_percent_of_the_mean_size": 14.5, "mean_absolute_difference_in_changes_between_members_as_percent_of_their_mean_size": 19.5}, "r²SCAN with spin–orbit coupling against r²SCAN": {"on_each_member's_sign": {"agree": 6, "disagree": 0}, "on_each_pair's_order": {"agree": 13, "disagree": 0, "too_close_to_tell": 2}, "mean_difference": 0.18, "mean_absolute_difference_as_percent_of_the_mean_size": 1.8, "mean_absolute_difference_in_changes_between_members_as_percent_of_their_mean_size": 3.3}}}]}